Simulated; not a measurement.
{"formula": "Y2MnN3", "space_group": "Immm", "property": "magnetocrystalline anisotropy and orbital moments", "method": {"name": "r²SCAN with spin–orbit coupling, in the projected form, by second variation", "program": "dft", "known_error": "Our tests hardly cover such a crystal, and so don't give its error. r²SCAN has no unique form for spins that can tilt. On 60 random magnets with small cells, in the DFT code but with older PAW data and coarser k-meshes, the spin–orbit part in its multicollinear form, which we trust less, differed from the projected form's by a median of 21%, and had the other sign for 6. In the projected form, second variation came within 10% of self-consistent runs for 56 of the 58 of those that had both."}, "notes": ["None of the insulators with first-row d³ or high-spin d⁵ ions that we set against measurement had a measured anisotropy over 0.3 meV per magnetic atom. Where the calculated one was larger, PBE and r²SCAN have differed by as much as a factor of two or three.", "The anisotropy is for 0 K, and includes the dipolar energy. We haven't tested the orbital moments against measurements.", "The remaining notes are on the crystal's structure and ground state.", "r²SCAN can choose the wrong magnetic order, or give one to a crystal that really has none."], "caution": "Some of these results are doubtful; see the notes after them.", "structure": {"cell": {"a": 3.322, "b": 3.743, "c": 12.404}, "sites": [["Y", "4i", 0, 0, 0.3484], ["Mn", "2a", 0, 0, 0], ["N", "2d", 0.5, 0, 0.5], ["N", "4i", 0, 0, 0.1618]], "relaxed_in": "r²SCAN", "starting_structure": "a guess, made by putting other elements into another crystal's structure, and relaxing or resizing it with learned potentials"}, "values": {"anisotropy_constant_MJ_per_m3": 0.83, "anisotropy_energy_meV_per_magnetic_atom": 0.4, "easy_axis": "a", "hard_axis": "b", "direction_is_clear_of_the_known_error": null, "orbital_moments_μB": {"spins along a": {"Mn": -0.008}, "spins along c": {"Mn": 0.002}}}, "ground_state": {"method": "r²SCAN", "program": "dft", "energy_above_hull_meV_per_atom": 28, "magnetic_order": "antiferromagnetic"}, "notes_on_the_results": {"notes": ["In the calculated order, spins are opposed in all of the Mn–Mn pairs at 3.32 Å and in all at 3.74 Å. The real crystal's pattern can be another.", "These values may be far off, even in sign, since it is an insulator whose Mn has 4 of one spin's d orbitals, and none of the other's, over 80% full.", "Spin–orbit coupling is added to the collinear state by second variation. In r²SCAN the spin moments within atomic spheres are Mn ±2.74 μB. Without spin–orbit coupling, and on a rough k-mesh, the gap is about 0.3 eV.", "The easiest direction comes out as a. Spins along c cost 0.40 meV per magnetic atom more, and along b, the hardest, 0.52. The barrier between the first two is K = 0.83 MJ/m³. The order has less symmetry than the crystal, and this is for the domain whose spins are reversed by the shortest step along [1 −1 1] and kept by that along [111].", "In meV per magnetic atom, the energy along c less that along a is made of +0.44 from spin–orbit coupling in second variation and −0.04 from the dipolar fields between the atoms (without a sample's shape). Half the change in each element's spin–orbit energy is Y +0.02, Mn +0.41, N +0.01. That splits what two elements cause together equally between them, and would add up to the first part if second order were exact.", "Orbital moments are means over a site's atoms, projected on orthogonalised (Löwdin) atomic orbitals, in second variation, and positive where parallel to the atom's spin.", "The dipolar part is summed over the spin density of the run without spin–orbit coupling. It leaves out each atom's field on itself, taking an atom to be all the points that lie nearest to it. With touching spheres as the atoms, it would be +0.00 meV per magnetic atom, in place of −0.04.", "In its projected form, r²SCAN sees the spin density only along the direction that is being tested, so a tilt of the spins away from that direction has no exchange field.", "The finest k-mesh has 864 points, with a smearing of 0.05 eV. The directions are compared by their free energies at that smearing. The PAW data and the cutoff, of 561 eV, are the defaults of the DFT code.", "The remaining notes are on the crystal's structure and ground state.", "Calculated moments can open a gap as narrow as this crystal's in one that is really a metal, as r²SCAN's do in TaSe₂, though a real gap may also be wider."]}, "run_times": {"this_property": ["r²SCAN single point (12 atoms, 108 k-points, spin-polarised): 17 s on 4 vCPUs (Intel Xeon).", "NumPy and SciPy, dipolar sum over the spin density: 6 s on 4 vCPUs (Intel Xeon).", "r²SCAN single point with force-theorem magnetic anisotropy, continued from the converged state (12 atoms, 108 k-points, 864-point k-mesh for the non-self-consistent bands, spin-polarised): 4.0 min on 4 vCPUs (Intel Xeon).", "Together these used 17 vCPU-minutes."]}}